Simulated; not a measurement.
{"reaction": "LaCl2(NHtBu) → LaCl2 + NHtBu", "what": "Loss of NHtBu from (tert-butylamido)dichlorolanthanum as a radical, in the gas", "ligands": {"NHtBu": "tert-butylamido"}, "about": "Each species is calculated as one uncharged molecule in vacuum, in its lowest form found, whatever its form in a real solid, liquid or vapour. Molecules are chosen to fill series, and some have never been made.", "series": ["Loss of NHtBu from MCl2(NHtBu) as a radical, in the gas", "Loss of X from LaCl2X as a radical, in the gas", "Loss of NHtBu from La(NHtBu)Z2 as a radical, in the gas"], "method": {"program": "The DFT code, in Gaussian basis sets, with all electrons and scalar relativity (X2C).", "structures": "Shapes, conformers and spins were searched with the learned potential OrbMol-v2. The lowest few of each spin were then relaxed in PBE0-D3(BJ), which also gave the harmonic vibrations. That used x2c-TZVPPall on C and H, and the energies' basis on other atoms.", "energies": "Single points on those structures, each with a search for lower electronic states, in x2c-TZVPPall (quadruple zeta from K on) with added diffuse functions, and with no counterpoise correction. Open shells are unrestricted, and so is a singlet where that lowers it. Each species has the spin that is lowest in ωB97M-V, which is the main method. ωB97M(2) is a double hybrid. Its second-order term can fail badly for a partly filled d shell, above all in the first row.", "CCSD(T)": "On restricted Hartree–Fock orbitals, in x2c-TZVPPall, plus MP2's change on going to x2c-QZVPPall with added diffuse functions. Hf to Hg instead have cc-pwCVTZ-PP and cc-pwCVQZ-PP, with core potentials. The valence is correlated, with any shells just under it, and the rest is frozen. It isn't extrapolated to a complete basis.", "thermal_terms": "An ideal gas at 1 bar, of rigid rotors with PBE0-D3(BJ)'s unscaled harmonic vibrations. The entropy of modes under about 100 cm⁻¹ is damped by Grimme's formula. Only one conformer counts, so entropies and free energies of floppy molecules are rough. All the methods share these terms, and the spin–orbit shift.", "charges_and_bond_orders": "Intrinsic charges and spin populations come from the DFT code's own form of intrinsic atomic orbitals, and bond orders are Wiberg–Mayer indices in similar orbitals.", "spin_orbit_coupling": "Its shift is that of self-consistent two-component PBE0, in a triple-zeta basis with spin–orbit core potentials on heavy atoms. A light degenerate radical has its first-order lowering instead, and a free F, Cl or Br atom has its hydride's shift plus that lowering (an atom's from the DFT code's built-in PBE atom)."}, "check_against_measurements": "This reaction counts as unchecked, as the check had too few cases like it. On 30 measured transition metals' bond enthalpies (nearly all to F, Cl or methyl, and none of them to Zr or Hf), ωB97M-V is off by a mean of 18 kJ/mol (4.8%), and passes the marks that were set beforehand.", "check_of_the_search": "Of 139 random reactions that were searched again, with 2.5 times the effort and other random starts, 0 of 263 species and 2 of 32 saddles came out over 4 kJ/mol lower. The largest fall in a barrier was 41 kJ/mol (13%). The reaction enthalpies moved by a mean of 0.1 kJ/mol (0.04%). That leaves out 1 whose repeat hadn't ended.", "products_less_reactants": {"enthalpy_at_298_K_kJ_per_mol": {"ωB97M-V": 402.8, "PBE0-D3(BJ)": 384.1, "r²SCAN-D4": 375.0, "ωB97M(2)": 396.7, "CCSD(T)": 395.0}, "agreement": "The 5 values agree on its sign. They span 28 kJ/mol, or 7% of ωB97M-V's.", "its_parts_kJ_per_mol": {"ωB97M-V electronic energy": 410.7, "spin–orbit shift": 0.0, "PBE0-D3(BJ) zero-point energy": -7.2, "heating to 298 K": -0.7}, "PBE0-D3(BJ)_entropy_at_298_K_J_per_mol_K": 171, "ωB97M-V_Gibbs_energy_at_1_bar_kJ_per_mol": {"298 K": 352, "500 K": 314, "700 K": 275}, "D3(BJ)_dispersion's_part_of_PBE0's_value_kJ_per_mol": 12.0}, "the_broken_bond_in_PBE0-D3(BJ)": {"ligand": "NHtBu", "distances_Å": {"La–N": 2.206}, "bond_order": 1.16, "relaxed_force_constant_N_per_m": 211, "ligand's_intrinsic_charge_e": -0.26, "ligand's_Bader_charge_e": -0.59, "electronic_energy_to_part_the_unrelaxed_fragments_kJ_per_mol": 399, "their_relaxation_afterwards_kJ_per_mol": {"the rest": -6, "the ligand": -3}}, "ceilings_on_the_rate": {"method": "A rough ceiling, as no path was searched: the equilibrium constant, times the rate at which the two products would rejoin if every collision of hard spheres 5 Å across did so, and at most kT/h. A barrier to rejoining, a change of spin or the need to line up makes the real rate lower, perhaps by powers of ten. It's the forward rate alone, in the high-pressure limit, so a small molecule at a reactor's pressure can be far slower, and a surface far faster. The rates aren't checked against measurements, and an error of 10 kJ/mol changes one 8-fold at 300 °C. The methods share their entropies, whose error can be tenfold too, and isn't in the spread.", "200 °C": {"log10_of_the_rate_per_s": {"ωB97M-V": -25.5, "PBE0-D3(BJ)": -23.4, "r²SCAN-D4": -22.4, "ωB97M(2)": -24.8, "CCSD(T)": -24.6}, "spread_across_methods_in_powers_of_ten": 3.1, "in_ωB97M-V": {"set_by": "the products' parting", "ΔH_kJ_per_mol": 401, "log10_of_the_prefactor_of_exp(−ΔH/RT)_per_s": 18.8}}, "300 °C": {"log10_of_the_rate_per_s": {"ωB97M-V": -17.6, "PBE0-D3(BJ)": -15.9, "r²SCAN-D4": -15.1, "ωB97M(2)": -17.1, "CCSD(T)": -16.9}, "spread_across_methods_in_powers_of_ten": 2.5, "in_ωB97M-V": {"set_by": "the products' parting", "ΔH_kJ_per_mol": 399, "log10_of_the_prefactor_of_exp(−ΔH/RT)_per_s": 18.8}}, "400 °C": {"log10_of_the_rate_per_s": {"ωB97M-V": -12.1, "PBE0-D3(BJ)": -10.7, "r²SCAN-D4": -10.0, "ωB97M(2)": -11.7, "CCSD(T)": -11.5}, "spread_across_methods_in_powers_of_ten": 2.2, "in_ωB97M-V": {"set_by": "the products' parting", "ΔH_kJ_per_mol": 398, "log10_of_the_prefactor_of_exp(−ΔH/RT)_per_s": 18.8}}}, "species": [{"species": "LaCl2(NHtBu)", "name": "(tert-butylamido)dichlorolanthanum", "formula": "C4H10Cl2LaN", "spin": "singlet", "starts_relaxed": {"by the learned potential": 32, "by DFT, until clearly higher": 1}, "in_PBE0-D3(BJ)": {"bonds_to_the_centre": [{"ligand": "Cl", "count": 2, "distances_Å": {"La–Cl": 2.612}, "bond_order": 0.95, "relaxed_force_constant_N_per_m": 145, "ligand's_intrinsic_charge_e": -0.44}, {"ligand": "NHtBu", "count": 1, "distances_Å": {"La–N": 2.206}, "bond_order": 1.16, "relaxed_force_constant_N_per_m": 211, "ligand's_intrinsic_charge_e": -0.26}], "angles_degrees": {"Cl–La–Cl": [125], "Cl–La–N": [111, 119]}, "centre's_charge_e": {"intrinsic": 1.17, "Bader": 2.07}, "dipole_moment_D": 4.22, "highest_filled_level_eV": -7.02, "orbital_gap_eV": 5.09, "zero_point_energy_kJ_per_mol": 363.3, "entropy_at_298_K_J_per_mol_K": 478, "strongest_harmonic_infrared_bands_[cm⁻¹,km/mol]": [[294, 66], [308, 138], [570, 88], [1248, 143], [3126, 98]], "atoms_Å": "La 0.000 0.000 0.000; Cl -2.297 -0.800 -0.951; Cl 0.851 -0.401 2.447; C 3.119 1.893 -2.529; C 2.888 0.665 -1.652; C 3.692 -0.513 -2.200; C 3.335 0.966 -0.226; N 1.466 0.336 -1.614; H 4.177 2.164 -2.561; H 2.555 2.747 -2.148; H 2.791 1.700 -3.554; H 3.365 -0.761 -3.213; H 3.553 -1.396 -1.574; H 4.760 -0.281 -2.238; H 3.179 0.110 0.437; H 2.791 1.824 0.183; H 4.397 1.212 -0.193; H 1.122 0.202 -2.564"}}, {"species": "LaCl2", "name": "lanthanum dichloride", "formula": "Cl2La", "spin": "doublet", "⟨S²⟩_in_ωB97M-V": 0.751, "starts_relaxed": {"by the learned potential": 8, "by DFT, until clearly higher": 3}, "in_PBE0-D3(BJ)": {"bonds_to_the_centre": [{"ligand": "Cl", "count": 2, "distances_Å": {"La–Cl": 2.543}, "bond_order": 1.11, "relaxed_force_constant_N_per_m": 169, "ligand's_intrinsic_charge_e": -0.36}], "angles_degrees": {"Cl–La–Cl": [116]}, "centre's_charge_e": {"intrinsic": 0.72, "Bader": 1.41}, "centre's_intrinsic_spin_population": 1.02, "dipole_moment_D": 4.86, "highest_filled_level_eV": -4.35, "orbital_gap_eV": 2.19, "zero_point_energy_kJ_per_mol": 4.2, "entropy_at_298_K_J_per_mol_K": 317, "strongest_harmonic_infrared_bands_[cm⁻¹,km/mol]": [[323, 160]], "atoms_Å": "La 0.000 0.000 0.000; Cl -2.368 -0.686 0.623; Cl 1.252 -1.591 -1.539"}}, {"species": "NHtBu", "name": "tert-butylaminyl radical", "formula": "C4H10N", "smiles": "CC(C)(C)[NH]", "spin": "doublet", "⟨S²⟩_in_ωB97M-V": 0.754}], "run_times": ["search over shapes, conformers and spins, with the learned potential OrbMol-v2, 3 runs (3 to 18 atoms): 11 to 102 s each on 4 vCPUs (AMD EPYC).", "PBE0-D3(BJ) relaxations and vibrations, in the DFT code (18 atoms): 428 s on 8 vCPUs (AMD EPYC).", "single points in four functionals, with PBE0's charges and bond orders, in the DFT code (18 atoms): 279 s on 8 vCPUs (Intel Xeon).", "PBE0-D3(BJ) relaxations and vibrations, in the DFT code, 2 runs (3 to 15 atoms): 48 to 355 s each on 4 vCPUs (AMD EPYC).", "single points in four functionals, with PBE0's charges and bond orders, in the DFT code, 2 runs (3 to 15 atoms): 65 to 116 s each on 4 vCPUs (AMD EPYC).", "PBE0 single points without and with spin–orbit coupling, in the DFT code (18 atoms): 27 s on 8 vCPUs (AMD EPYC).", "CCSD(T) in a triple-zeta basis, and MP2 in a quadruple-zeta one, in the DFT code (18 atoms): 535 s on 32 vCPUs (AMD EPYC).", "PBE0 single points without and with spin–orbit coupling, in the DFT code, 2 runs (3 to 15 atoms): 23 to 109 s each on 4 vCPUs (AMD EPYC).", "CCSD(T) in a triple-zeta basis, and MP2 in a quadruple-zeta one, in the DFT code (3 atoms): 99 s on 8 vCPUs (AMD EPYC).", "CCSD(T) in a triple-zeta basis, and MP2 in a quadruple-zeta one, in the DFT code (15 atoms): 133 s on 16 vCPUs (AMD EPYC).", "PBE0-D3(BJ) single points of the two unrelaxed fragments, in the DFT code (3 atoms): 20 s on 8 vCPUs (AMD EPYC)."]}